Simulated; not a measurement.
{"formula": "HfP2S6", "space_group": "Fdd2", "property": "point defect", "of": {"defect": "F on S's site", "site": ["S", "16b", 0.012, 0.2726, 0.331]}, "method": {"name": "r²SCAN+rVV10 supercell at one k-point, searched from several starting structures in PBEsol, corrected for its size, and set against HSE06's band edges", "program": "VASP 6.6.1, with our DFT code for the band edges and the permittivity, and pydefect 0.10.1 for the correction", "known_error": "Twenty donors' levels were 0.15 eV from measured ones on average, but the seven deeper than 0.1 eV were 0.4 off and the worst 1.4, and localised holes were up to 0.8 eV too deep; formation energies were 0.5 eV off for Schottky and Frenkel pairs, nearly all in halides, and a like calculation of neutral oxygen vacancies was 0.8 eV off."}, "notes": ["The remaining notes are on the crystal's structure and ground state.", "The gap in r²SCAN+rVV10 is typically 20 to 30% too narrow, by our tests."], "caution": "Some of these results are doubtful; see the notes after them.", "structure": {"cell": {"a": 7.678, "b": 11.352, "c": 21.563}, "sites": [["Hf", "8a", 0, 0, 0], ["P", "16b", 0.1121, 0.0615, 0.1615], ["S", "16b", 0.0137, 0.2226, 0.9858], ["S", "16b", 0.0091, 0.2254, 0.1694], ["S", "16b", 0.012, 0.2726, 0.331]], "relaxed_in": "r²SCAN+rVV10", "starting_structure": "a calculated one from the Materials Project"}, "values": {"host_band_gap_eV": 3.25, "stable_charges": [1, 0, -1], "transition_levels": [{"charges": "+1/0", "above_valence_band_eV": null, "below_conduction_band_eV": null}, {"charges": "0/-1", "above_valence_band_eV": 1.35, "below_conduction_band_eV": 1.89, "kind": "hole localised at the defect"}], "formation_energy_with_fermi_level_at_valence_band_top_eV": {"+1": 0.27, "0": 1.53, "-1": 2.88}, "formation_energy_with_fermi_level_in_mid_gap_eV": 1.26, "growth_for_these_energies": {"favours_the_defect": "most", "chemical_potentials_from_elements_at_0_K_eV": {"F": -3.9, "S": -0.33}, "in_equilibrium_with": ["solid PS (structure by analogy)", "solid HfF₄ (structure by analogy)"]}, "unpaired_electrons": {"+1": 0, "0": 1, "-1": 0}}, "ground_state": {"method": "r²SCAN+rVV10", "program": "our DFT code", "energy_above_hull_meV_per_atom": 0, "magnetic_order": "none"}, "notes_on_the_results": {"notes": ["Charges from +1 to −1 were calculated, in a supercell of 54 atoms whose images lie 11.4 Å apart. There, at one mean-value k-point, away from Γ, VASP relaxed eleven defect structures with PBEsol, and then, with r²SCAN+rVV10, the best at each charge that the defect held. A relaxation stops, often at its first step in the second functional, once it is predicted to gain under 4 meV more in the first or 8 meV in the second, and that gain is counted. One that runs out of steps may have up to 50 meV left. The size correction (after Kumagai and Oba) uses a static permittivity of 5.4 to 10.0 by axis. Of three sites it is on the one that is lowest at a charge of +1, by 0.06 and 0.14 eV in PBEsol. Its other charges were started only there, and on another site its levels may differ.", "Aligned by the mean electrostatic potential, HSE06's valence-band top lies 0.36 eV below r²SCAN+rVV10's, and its conduction-band bottom 0.28 eV above r²SCAN+rVV10's, whose gap is 2.60 eV with the supercell's settings. These values leave out spin–orbit coupling, which hardly changes the ground state's gap. Unless it is said below, a deep level stays put while those edges move, so its depth changes by that edge's shift.", "The level (+1/0) isn't settled, since if the localised hole comes out too deep, it comes out too near the valence band. The crossing (+1/−1) doesn't depend on that, and lies 1.31 eV above the valence-band top. At the level (0/−1) the hole is localised on and around one P (one with 1 Hf, 1 P and 2 S neighbours). Its energy is taken from the orbital that it empties, in the distorted cell with that orbital filled, since r²SCAN would spread it out, and moves with the valence-band top from r²SCAN to HSE06. In our tests holes that spread this far over their neighbours came out 0.2 to 0.3 eV too deep in a cell of the usual size.", "At a charge of +1, it has 1 P at 1.78 Å, where S had 1 P at 2.03 Å, and lies 0.7 Å off the site. At a charge of −1, it has 1 Hf at 1.92 Å, where S had 1 P at 2.03 Å (of which 1 P is now 2.82 Å away), and lies 1.4 Å off the site, and one S atom has moved 0.9 Å towards the defect's site. At a charge of 0 the defect has the localised hole. 32% of its orbital is on one P, with 28% in all on two S, 7% on one Hf and 7% on another P nearby. The first P's 2 bonds to S, of 2.06 Å, shorten by 0.05 Å, its bond to P, of 2.22 Å, lengthens by 0.01 Å, and its bond to Hf, of 2.91 Å, lengthens by 0.76 Å. The P moves 0.38 Å relative to those neighbours.", "The following capture's numbers are only for information, and aren't settled, since the carrier is loosely trapped, and in GaN such a one's emission came out 0.8 eV too low. At a charge of 0 the defect can capture an electron from the conduction-band bottom, which frees 1.89 eV. The atoms then move, by 8.9 amu^½ Å in mass-weighted distance, and give 1.02 eV to phonons, so the emission peaks at 0.87 eV. Of that relaxation, 0.15 eV is the correction for the cell's size, mostly for the ions' polarisation beyond it. The motion and its forces are only those within the cell. By the forces that set off that motion, the phonons' mean energy is 30 meV, and so the Huang–Rhys factor is 34. That makes the band 0.41 eV wide at half its height in the cold, and 0.57 eV at 300 K. The two states' parabolas cross 0.18 eV up, which is the classical barrier to capture without light. Any error in HSE06's gap passes into these energies.", "Whether the perfect crystal traps a hole as deeply isn't known.", "These numbers aren't settled, and are only for information. Counted from the valence-band top, the runs put the level (+1/0) at 1.26 eV.", "F₂ is taken as no richer than at 1000 K and 1 bar, and all else is at 0 K. With the Fermi level less than 0.37 eV below the conduction-band bottom its energy is below zero, so it would form until it had pushed the Fermi level back.", "The charge 0 is stable by only 0.04 eV, which is within this method's error, so it may not be stable at all. Only the nearest neighbours are listed, so longer bonds may be left out. HSE06 often makes so wide a gap too narrow, by a few tenths of an eV or, in the widest, by over 2 eV, so levels may lie further from one edge or both than is given, and one just inside the true gap may be missed. The edges' error also passes into the formation energies of charged states, and of those with a shallow or localised carrier.", "Another form of this crystal is 4 meV per atom lower, so this one may be unstable to a distortion that this supercell can't hold."]}, "run_times": {"this_property": ["Our DFT code, r²SCAN single point, 2 runs (18 atoms): 12 s (24 k-points) and 31 s (96 k-points) on 4 vCPUs (AMD EPYC).", "Our DFT code, r²SCAN single point with band energies, 2 runs (18 atoms, 24 k-points): 13 s (bands at 31 k-points) and 16 s (bands at 54 k-points) on 16 vCPUs (AMD EPYC).", "Our DFT code, r²SCAN single point with band energies, 2 runs (18 atoms): 20 s (24 k-points, bands at 10 k-points) and 27 s (63 k-points, bands at 4 k-points) on 4 vCPUs (AMD EPYC).", "Our DFT code, HSE06 single point with band energies (18 atoms, 24 k-points, bands at 4 k-points): 3.0 min on 16 vCPUs (AMD EPYC).", "Our DFT code, r²SCAN DFPT Γ-point phonons, permittivity and Born charges with their ground state (18 atoms, 32 k-points, further k-points of its own for the field's response): 75 s on 16 vCPUs (AMD EPYC).", "pydefect, finite-size charge corrections, 37 runs: 2 to 5 s each on 4 vCPUs (AMD EPYC), summing to 2.1 min.", "Its runs, timed or not, include those on the perfect crystal, and any on an element, but not those behind its hull of competing phases."]}}